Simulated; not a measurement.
{"formula": "Mg2Pd2Au7", "space_group": "Immm", "property": "plasma frequency and Fermi velocity", "method": {"name": "r²SCAN", "program": "The DFT code and BoltzTraP2 26.3.1", "known_error": "In our tests on 28 metals, its plasma frequencies missed the measured ones by 13% in the median and were mostly too high, most of all in the magnets Fe and FeSn, at 1.7 and 2.6 times the measured."}, "notes": ["BoltzTraP2 interpolated the bands from 3332 irreducible k-points. The sums over the Fermi surface are at 300 K, without spin–orbit coupling. The plasma frequency is Drude's, unscreened. All electrons are taken to have one mean free path λ, which isn't calculated. Correlations that make electrons heavier are left out."], "values": {"plasma_frequency_eV": 5.12, "rms_fermi_velocity_1e5_m_per_s": 8.48, "resistivity_times_mean_free_path_1e-16_ohm_m2": 16.9, "lowest_plasma_frequency_eV": 4.53, "highest_plasma_frequency_eV": 5.81, "resistivity_times_mean_free_path_along_best_axis_1e-16_ohm_m2": 13.1, "resistivity_times_mean_free_path_along_worst_axis_1e-16_ohm_m2": 20.7}, "structure": {"cell": {"a": 4.012, "b": 8.306, "c": 11.677}, "sites": [["Mg", "4i", 0, 0, 0.1722], ["Pd", "4g", 0, 0.2366, 0], ["Au", "2b", 0, 0.5, 0.5], ["Au", "4j", 0.5, 0, 0.3532], ["Au", "8l", 0, 0.2475, 0.3358]], "relaxed_in": "r²SCAN", "starting_structure": "a calculated one from the Alexandria database"}, "ground_state": {"method": "r²SCAN", "program": "dft", "energy_above_hull_meV_per_atom": 76, "magnetic_order": "none"}, "notes_on_the_results": {"notes": ["The plasma frequency is 5.81 eV along b, 4.94 along c and 4.53 along a, with a root mean square of 5.12. On their own k-mesh, these sums have 0.25 states per eV and atom at the Fermi level.", "The resistivity times λ is 13.1 × 10⁻¹⁶ Ω m² along b, 18.9 along c and 20.7 along a, with a harmonic mean of 16.9."]}, "run_times": {"this_property": ["r²SCAN single point with band energies, 13 runs (11 atoms, 288 k-points): from 15 s (bands at 76 k-points) to 63 s (bands at 833 k-points) on 16 vCPUs (Intel Xeon), summing to 9.1 min.", "BoltzTraP2, band interpolation and Boltzmann transport, 4 runs (11 atoms, 6 bands): from 7 s (76 irreducible k-points) to 15 s (1,258 irreducible k-points) on 4 vCPUs (AMD EPYC), summing to 48 s.", "BoltzTraP2, band interpolation and Boltzmann transport (11 atoms, 6 bands, 3,332 irreducible k-points): 39 s on 32 vCPUs (Intel Xeon).", "Together these used 2.8 vCPU-hours."]}}